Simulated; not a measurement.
{"formula": "Li2MnSnS4", "space_group": "Pc", "property": "magnetic ground state among collinear orders", "method": {"name": "r²SCAN", "program": "dft", "known_error": "On insulators without a U in our tests, it told rightly whether a magnet has a net moment or is an antiferromagnet in 124 of 135, missed measured ordered moments by 0.4 μB on average, and gave an order to 9 of 22 that really have none. Its competing phases and elements may have used one too. Put on one zero, their energies agreed within 0.13 meV per atom in nine of ten, but about one magnetic run in fifty ended in another state."}, "notes": ["The moments are spins alone, and a site's is that within a sphere whose radius is about 0.4 of its atom's shortest bond.", "The values with spin–orbit coupling rest on a further run, with no atom moved and the spins started along c. All the others leave it out."], "caution": "Some of these results are doubtful; see the notes after them.", "values": {"magnetic_order": "antiferromagnetic", "kind_of_order_is_decided_in_this_method": true, "net_moment_μB_per_formula_unit": 0.0, "site_moments_μB": {"Mn": [4.2, -4.2]}, "with_spin_orbit": {"sizes_of_spin_moments_μB": {"Mn": 4.19}}, "without_it_on_the_same_k_points": {"sizes_of_spin_moments_μB": {"Mn": 4.2}}, "list_of_orders": [{"order": "the ground state's order (spins opposed in half of the Mn–Mn pairs at 5.65 Å, all at 6.45 Å and 2/3 at 6.84 Å)", "energy_meV_per_magnetic_atom": -6.4}, {"order": "spins opposed in half of the Mn–Mn pairs at 5.65 Å, all at 6.45 Å and 1/3 at 6.84 Å", "energy_meV_per_magnetic_atom": -4.3}, {"order": "spins opposed in half of the Mn–Mn pairs at 5.65 Å, none at 6.45 Å and 2/3 at 6.84 Å", "energy_meV_per_magnetic_atom": -3.8}, {"order": "spins opposed in none of the Mn–Mn pairs at 5.65 Å, none at 6.45 Å and all at 6.84 Å", "energy_meV_per_magnetic_atom": -3.7}, {"order": "spins opposed in all of the Mn–Mn pairs at 5.65 Å, none at 6.45 Å and 2/3 at 6.84 Å", "energy_meV_per_magnetic_atom": -3.7}, {"order": "parallel spins", "energy_meV_per_magnetic_atom": 0}]}, "structure": {"cell": {"a": 6.451, "b": 6.847, "c": 10.274, "beta": 128.74}, "sites": [["Li", "2a", 0, 0.1607, 0], ["Li", "2a", 0.2514, 0.332, 0.7531], ["Mn", "2a", 0.7458, 0.3294, 0.2491], ["Sn", "2a", 0.4971, 0.1702, 0.5012], ["S", "2a", 0.1221, 0.1771, 0.4997], ["S", "2a", 0.3752, 0.3303, 0.2537], ["S", "2a", 0.6216, 0.1611, 1.0027], ["S", "2a", 0.8648, 0.3363, 0.7467]], "relaxed_in": "r²SCAN", "starting_structure": "a calculated one from the Materials Project"}, "ground_state": {"method": "r²SCAN", "program": "dft", "energy_above_hull_meV_per_atom": 0}, "notes_on_the_results": {"notes": ["By their coarse meshes of k-points, the list's energies can be several meV off.", "Spins are opposed in half of the Mn–Mn pairs at 5.65 Å and in all at 6.45 Å. The spins form (110) layers 1.4 to 2.7 Å apart, two up and two down.", "This is the lowest state found from 12 collinear starts. The list's distances and energies, per Mn, are from rougher runs with fewer k-points, on the structure relaxed from parallel spins. With the full k-points, and relaxed only where that promised a gain, this state lies 6.4 meV per Mn below parallel spins. Relaxing this order promised next to no gain, so its structure is the one to which the parallel start relaxed. The list leaves out further states, from −3.0 up.", "Without a U, the gap in r²SCAN of a compound with moments on an open d shell can be several times too narrow."]}}